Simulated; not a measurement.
{"formula": "Sc2WRu5Si2", "space_group": "P4/mbm", "property": "orbital make-up of the electronic states", "method": {"name": "r²SCAN, with Löwdin's projections of the states", "program": "our DFT code", "known_error": "In our tests on 61 crystals, our DFT code and VASP agreed within 0.05 eV on a centre and 1 point on a share nine times in ten, but another choice of orbitals often changes a share by 10 to 60% of itself, and typically moves a centre by 0.1 eV, or by 0.3 for an early metal's d and 0.7 for a metal's p."}, "notes": ["Our DFT code projects the states on free atoms' orbitals, made orthogonal by Löwdin's method, and our own script averages over energy, so counts and shares are approximate.", "A shell's centre is the mean energy of the middle 80% of its filled states, over all its element's atoms, and its marks are the means around their 10% and 90% points. Its count includes its share of the bonds, so a formally empty shell has one too.", "Energies are from the Fermi level, and states are counted down to −12 eV, or −17 for Sc 3d, W 5d and Si 3p. A shell may have gaps between its marks, so its centre is a mean and needn't be a level. Weight in a distant band can pull a mark far out, and the centre too.", "Densities of states are of both spins, and are converged to about 5%, except beside narrow peaks and in dips. Those at the Fermi level are averaged over about 0.1 eV, so beside a steep edge they take in its tail.", "The rest of the states lies in shells that aren't named, such as most elements' outer s, or in no orbital, as between the atoms. Most metals' empty p shells aren't projected on, so their neighbours' counts and shares take in part of that weight.", "The d shell of Sc is wide enough to take in part of the neighbours' states, so its weight in the filled states and at the Fermi level can be too high.", "These states are calculated without spin–orbit coupling, which would split W 5d."], "caution": "The crystal's structure or ground state is in some doubt; see the notes after the results.", "structure": {"cell": {"a": 9.767, "c": 3.156}, "sites": [["Sc", "4g", 0.1723, 0.6723, 0], ["W", "2a", 0, 0, 0], ["Ru", "2c", 0, 0.5, 0.5], ["Ru", "8j", 0.0697, 0.2041, 0.5], ["Si", "4g", 0.3732, 0.8732, 0]], "relaxed_in": "r²SCAN", "starting_structure": "a calculated one from the Alexandria database"}, "values": {"filled_shells": {"Sc 3d": {"electrons_per_atom": 1.7, "centre_eV": -2.69, "lower_mark_eV": -5.7, "upper_mark_eV": -1.0}, "W 5d": {"electrons_per_atom": 4.6, "centre_eV": -3.98, "lower_mark_eV": -5.7, "upper_mark_eV": -1.9}, "Ru 4d": {"electrons_per_atom": 7.5, "centre_eV": -3.27, "lower_mark_eV": -5.7, "upper_mark_eV": -1.4}, "Si 3p": {"electrons_per_atom": 2.7, "centre_eV": -4.93, "lower_mark_eV": -6.8, "upper_mark_eV": -2.0}}, "states_at_the_fermi_level_per_eV_per_atom": 0.083, "mean_states_per_eV_per_atom_in_ranges_from_the_fermi_level": {"−1.5 to 0 eV": 0.43, "−0.3 to 0 eV": 0.045, "0 to 0.3 eV": 0.42, "0 to 1.5 eV": 0.99}, "shares_at_the_fermi_level_percent": {"Ru 4d": 55, "W 5d": 23, "Sc 3d": 8, "Si 3p": 4, "the rest": 10}, "states_at_the_fermi_level_per_eV_per_atom_of_its_element": {"Sc 3d": 0.034, "W 5d": 0.19, "Ru 4d": 0.092, "Si 3p": 0.017}}, "ground_state": {"method": "r²SCAN", "program": "our DFT code", "energy_above_hull_meV_per_atom": 0, "magnetic_order": "none"}, "notes_on_the_results": {"notes": ["Within 1.5 eV of the Fermi level the density of states, per eV and atom and averaged over about 0.1 eV, is highest (1.42) at +0.70 eV. Within 1.5 eV of the Fermi level it is lowest (0.043) at −0.15 eV.", "The remaining notes are on the crystal's structure and ground state.", "The ground state's bands, in r²SCAN, touch or overlap only slightly, and that functional can close a real gap."]}, "run_times": {"this_property": ["Our DFT code, r²SCAN single point with density of states (20 atoms, 176 k-points, 1,029-point k-mesh for the density of states): 58 s on 16 vCPUs (Intel Xeon)."]}}